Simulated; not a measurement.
{"formula": "Y6PtGe2Se3", "space_group": "C2/m", "property": "magnetic ground state among collinear orders", "method": {"name": "r²SCAN+rVV10", "program": "dft", "known_error": "On metals with no moment on V to Ni or in an f shell in our tests, it told rightly whether a magnet has a net moment or is an antiferromagnet in 4 of 7, gave moments to 7 of 18 that have no magnetic order, and made weak magnets' moments several times too large. Its competing phases and elements may have used any of our builds. Put on one zero, their energies agreed within 0.13 meV per atom in nine of ten, but about one magnetic run in fifty ended in another state."}, "notes": ["The moments are spins alone, and a site's is that within a sphere whose radius is about 0.4 of its atom's shortest bond.", "A label such as Y1 counts that element's sites, in the structure's order."], "caution": "Some of these results are doubtful; see the notes after them.", "values": {"magnetic_order": "antiferromagnetic", "kind_of_order_is_decided_in_this_method": true, "net_moment_μB_per_formula_unit": 0.0, "site_moments_μB": {"Y1": [0.04, -0.04], "Y3": [0.07, -0.07], "Se2": [0.01, -0.01]}, "list_of_orders": [{"order": "the ground state's order (spins opposed in none of the Y1–Y1 pairs at 4.08 Å, all of the Y3–Y3 pairs at 4.31 Å, all of the Y1–Y1 pairs at 4.31 Å, all of the Y1–Y3 pairs at 5.90 Å and all of the Y3–Y3 pairs at 5.94 Å)", "energy_meV_per_magnetic_atom": -3.1}, {"order": "spins opposed in all of the Y1–Y1 pairs at 4.08 Å and half at 4.31 Å", "energy_meV_per_magnetic_atom": -2.8}, {"order": "spins opposed in none of the Y1–Y1 pairs at 4.08 Å, all of the Y3–Y3 pairs at 4.31 Å, none of the Y1–Y1 pairs at 4.31 Å, none of the Y1–Y3 pairs at 5.90 Å and all of the Y3–Y3 pairs at 5.94 Å", "energy_meV_per_magnetic_atom": -1.3}, {"order": "parallel spins", "energy_meV_per_magnetic_atom": 0}]}, "structure": {"cell": {"a": 18.066, "b": 4.085, "c": 8.285, "beta": 105.32}, "sites": [["Y", "4i", 0.1632, 0, 0.0883], ["Y", "4i", 0.1701, 0, 0.5742], ["Y", "4i", 0.4989, 0, 0.7592], ["Pt", "2a", 0, 0, 0], ["Ge", "4i", 0.3353, 0, 0.6702], ["Se", "2c", 0, 0, 0.5], ["Se", "4i", 0.3315, 0, 0.1686]], "relaxed_in": "r²SCAN+rVV10", "starting_structure": "a calculated one from the Alexandria database"}, "ground_state": {"method": "r²SCAN+rVV10", "program": "dft", "energy_above_hull_meV_per_atom": 73}, "notes_on_the_results": {"notes": ["By their coarse meshes of k-points, the list's energies can be several meV off.", "Spins are parallel out to 4.08 Å, and opposed in all of the Y3–Y3 pairs at 4.31 Å and in all of the Y1–Y1 pairs at 4.31 Å. The pairs that Se bridges at over 140° are Y–Se–Y at 5.90 Å (179°) and 5.94 Å (180°), all opposed. Each spin is spread over several atoms or lies between them. The spin density's absolute value adds up to 0.86 μB per formula unit, and the moments within atomic spheres, without their signs, to 0.25. The state that counts as parallel spins has a net moment of 0.52 μB per formula unit. DFT often gives a metal weak moments that the real one lacks, so this one's may not be real.", "This is the lowest state found from 17 collinear starts. The list's distances and energies, per magnetic atom, are from rougher runs with fewer k-points, on the structure relaxed from parallel spins. With the full k-points, and relaxed only where that promised a gain, this state lies 3.7 meV per magnetic atom below parallel spins. Relaxing this order promised next to no gain, so its structure is the one to which the parallel start relaxed. Most of the moment lies outside the spheres of the atoms that count as magnetic, so these energies aren't couplings between those atoms' spins. The list leaves out the starts that lost their opposed spins, or that were compared only on other k-points, and some higher states. The atoms that count as magnetic here are 2/3 of the Y.", "Its bands and formation energy have no values with spin–orbit coupling, since the run with it ended with other moments than the run without, which may or may not be the coupling's doing."]}}